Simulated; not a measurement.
{"formula": "La3Ru2Ge4", "space_group": "C2/m", "property": "optical response and colour of a metal", "method": {"name": "r²SCAN", "program": "dft", "known_error": "In our tests on 21 metals, its reflectance near 633 nm missed the measured one by 4 percentage points in the median, but by 19 to 28 in copper, TiN and AuAl₂, and in an earlier test by 38 in VN."}, "notes": ["The spectrum is that of independent particles, without local fields or spin–orbit coupling. The free electrons' damping isn't calculated, but taken as 0.1 eV. The transitions between bands are smeared by 0.1 eV, and their lifetimes, which would smooth peaks and dips, are left out.", "A reflectance is a flat surface's at normal incidence, and the colour is that of its mirror reflection in daylight. They and ε are means over polarisations. The film is free-standing and has that mean ε, and the sunlight is AM1.5G. The sphere is far smaller than the wavelength, and a value for a range is a mean over photon energy.", "r²SCAN misplaces the f levels of La, so the transitions from or to them are unreliable.", "The lowest plasmon is taken as the first energy at which ε₁ rises through zero with an ε₂ under 2, or under 5 if that zero is sharp. The strongest peak of energy loss can lie far higher. Over 8 eV ε₁ often grazes zero, so the plasmon can be many eV wide, and another zero could have counted. Its energy hasn't been tested against measurement."], "structure": {"cell": {"a": 11.475, "b": 4.377, "c": 8.477, "beta": 108.65}, "sites": [["La", "2a", 0, 0, 0], ["La", "4i", 0.3847, 0, 0.3063], ["Ru", "4i", 0.3056, 0, 0.6376], ["Ge", "4i", 0.1107, 0, 0.3979], ["Ge", "4i", 0.2882, 0, 0.9188]], "relaxed_in": "r²SCAN", "starting_structure": "a calculated one, made by putting other elements into a structure from the Materials Project or the Crystallography Open Database and relaxing it with the learned potential PET-OMat"}, "values": {"unscreened_plasma_energy_of_free_electrons_eV": 2.54, "least_unscreened_plasma_energy_over_polarisations_eV": 1.8, "polarisation_of_plasmon_and_onset": "in the direction in which the crystal conducts best", "lowest_plasmon_eV": 14.63, "interband_onset_eV": null, "reflectance_percent": {"450 nm": 45, "550 nm": 45, "633 nm": 46, "650 nm": 46}, "permittivity_at_633_nm": {"ε1": 3.6, "ε2": 15}, "interband_ε2": {"0.5 eV": 50, "0.75 eV": 40, "1 eV": 31, "1.25 eV": 22, "1.5 eV": 21, "2 eV": 15, "3 eV": 13, "5 eV": 9.3}, "colour_CIELAB": {"L*": 73, "a*": 1, "b*": 0, "C*": 1}, "sunlight_absorbed_by_an_opaque_piece_percent": 49, "daylight_through_a_10_nm_film_percent": 30, "width_of_hyperbolic_range_eV": 0.0, "absorption_of_a_small_sphere_in_water_um2_per_um3": {"400 to 700 nm": 15, "700 to 1350 nm": 6.2}, "mean_interband_ε2_from_800_to_2500_nm": 32}, "ground_state": {"method": "r²SCAN", "program": "dft", "energy_above_hull_meV_per_atom": 43, "magnetic_order": "none"}, "notes_on_the_results": {"notes": ["The free electrons' plasma energy is 2.54 eV (2.9 along b, 2.8 at 16° from a and 1.8 at 35° from c). The plasmon is given for light polarised in the direction in which the crystal conducts best. That polarisation's ε₁ first rises through zero at 0.75 eV, but with an ε₂ of 37 that is too damped to count as a plasmon. The lowest zero that is sharp, or has little loss, is the plasmon at 14.63 eV.", "For light polarised in the direction in which the crystal conducts best, the ε₂ of the transitions between bands is already over 1 at 0.3 eV, the lowest energy that is looked at, so no onset is given. A clear window, in which it stays under 1 just above the plasmon, is looked for only where the plasmon lies under 5 eV.", "At 633 nm, by axis, ε is −1.0 + 17i at 9° from c, 4.2 + 14i along b and 7.5 + 14i nearly perpendicular to the bc plane. Depending on the polarisation, the reflectance runs from 42 to 52%, a contrast of 10 points.", "The absorption of a small sphere of it in water has no strong, clear peak between 0.5 and 5 eV, but rises to 55 μm² per μm³ by 5 eV. The sphere's plasmon needs ε₁ near −3.5 and a small ε₂.", "From 0.3 eV, the lowest energy that is looked at, to 1.29 eV, ε₁ is negative for one polarisation and positive for another, and that is the widest of several such stretches. But to count as hyperbolic it has to be larger in size than ε₂ in both, and no such range is 0.05 eV wide. Within that stretch it comes nearest at 0.36 eV, where ε is −29 + 82i along b and 21 + 51i nearly perpendicular to the ab plane."]}, "run_times": {"this_property": ["r²SCAN single point with independent-particle optics (9 atoms, 375 k-points, 166 bands, k·p interpolation between the k-points): 66 s on 16 vCPUs (AMD EPYC)."]}}